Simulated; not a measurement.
{"film": "Rh", "face": "Rh(100)", "precursor": "Rh(acac)(CO)2", "co_reactants": ["CH3OH"], "abbreviations": {"Hacac": "acetylacetone (enol), C5H8O2", "acac": "acetylacetonate, C5H7O2"}, "about": "A calculated cycle of thermal atomic layer deposition (ALD), in growth on one face of the film itself, so it says nothing of nucleation on another material. Its values are calculated, and use a measurement only where they say so. The precursor and the process may never have been tried, and volatility wasn't calculated. * marks an adsorbed species, (g) a gas and (s) a solid. Formulas show which atoms are joined, and no multiple bonds.", "caveat": "In rev-vdW-DF2's tests of this slab with Cl, CO and an adatom, a finer k-mesh than the energies' moved an energy of adsorption by up to 0.01 eV (0.6%), a wider cell (where the site was the same) by 0.007 eV (0.4%), and more held layers by 0.02 eV (1.1%), where the percentages are of those energies' mean size.", "series": ["Thermal ALD on Rh(100) with CH3OH, in which the metal's precursor changes", "Thermal ALD on Rh(100) from Rh(acac)(CO)2, in which the co-reactant changes", "Thermal ALD from Rh(acac)(CO)2 and CH3OH, in which the film or its face changes"], "conditions": "Rh(acac)(CO)2 at 10 Pa for 2 s, then CH3OH at 100 Pa for 10 s, each followed by 5 s in vacuum.", "method": {"slab": "The slab was cut from the crystal at rev-vdW-DF2's lattice (a = 3.811 Å), and is 7.6 Å thick, with its lowest 60% of atoms held. In rev-vdW-DF2 its surface energy is 14% above that of the lowest face that was tried, (111).", "dft": "Plane-wave PAW DFT in our DFT code. Each adsorbed fragment and each step was calculated alone on a slab about 11 to 14 Å wide. Learned potentials proposed poses and paths, and rev-vdW-DF2 gave the structures and the adsorbates' harmonic vibrations. r²SCAN+rVV10, optB88-vdW and RPBE are single points on those. optB88-vdW is close kin to rev-vdW-DF2, so their agreement shows little. RPBE has no dispersion, and can leave a molecule unbound on those structures, which acts as a false barrier to its landing, so its kinetics means little for bulky precursors.", "network": "The steps were listed by rule: the loss of each ligand, the scissions of small fragments, chosen transfers of H and of ligands, and the ways to volatile products. A step outside that list may be faster. A metal complex or silane that any of our cycles doses is taken only in the pose in which it lands, even where a step makes it on the face. Some have a form that is lower by 0.2 to about 2 eV, so such a step can be far too slow. A larger ligand breaks down only by the one or two routes that a rough search with the learned potential PET-MAD found easiest, and takes H in one order. That choice matters: for one Ru precursor, adding other cycles' carbon fragments cut the growth 7 to 600 times, and the precursor's own deposition thousands of times.", "rates": "Harmonic transition-state theory, on the adsorbates' own modes less a saddle's lowest, with those under 50 cm⁻¹ raised to that, and ideal gases with their full entropy. There's no tunnelling, and equivalent paths count once. Diffusion and a molecule's landing in its adsorbed state are assumed to have no barrier. An atom joins or leaves a solid, with no barrier, as a bare adatom. On a flat face a lone one usually lies well above the solid, so the last ligand may leave more easily at a real step or island. A metal atom can also do so with one of the face's O, as at a kink, and in a further run with one halogen. Either can give etching, which may or may not be real. Where DFT's layers of a compound film's own elements, or of Al or Zn, gather into islands, atoms also pass straight between those and the solids, which can speed etching as well as growth, though a step's values are a lone adatom's. Other atoms first have to leave theirs.", "simulation": "Our own mean-field rate equations, with 15 sites a nm² and nothing fitted to measurements, ran from the clean face for up to 100 cycles. Residues can go on building up for thousands, so even a growth that isn't marked as still changing may later fall, or stop. By-products never return, one with a metal, Si or B but no C or H leaves no faster than its vapour pressure in that functional allows (where it isn't also a reactant, and the calculated solids and 100 Pa of O2 can make it up; RPBE's is often many powers of ten above the others', and can give false etching), and the face keeps its structure. In a cycle, residues stay on top and block the face, and a solid that their chemical potentials favour is only noted. The precursor was also run by itself, on the steps that all its cycles on this face share, and once more with its metal's carbides, nitrides, oxides and phosphides free to grow and one atomic layer of the film within reach. Any carbon of its own can also become graphite, with no barrier, in a third such run, and in no other. In those three its own O, and its N except on a nitride, are crowded as its other fragments are. No other solid has a surface of its own, so the model can miss the growth of an oxide that ends a real window. The cycles ended sooner only where they repeated exactly, or were very slow to integrate. Any others are marked as still changing if their deposit varied by over 5% plus 0.005 atoms a nm² in the last 30, unless they swing. A swing's mean can depend on the time steps. Bare foreign adatoms that are under 1e-20 a site name no solid, unless the face also holds islands of them, or bare carbon chains.", "crowding": "A fragment's binding weakens as in DFT's layers of it, or of one with the same two or more atoms other than H, and steeply beyond the densest, which a small cell can make too sharp for a large ligand. Any other, and NH3, is raised by the layer's spreading pressure times its van der Waals footprint, and if it's volatile by at most its binding. Any attraction in DFT's layers is left out, unless single atoms gather into islands. A gas with a calculated vapour pressure counts as volatile above 1e-4 Pa, a sharp switch that can itself start or stop the growth. Only this cycle's own layers lend their curves, so another cycle on this face may crowd the same fragment differently. A molecule that may lie on top of the layer takes almost no room, so one that evaporates slowly can pile up past a layer. A metal complex's saddle is raised as its reactants are, and any other by the mean of its two sides. There are no hydrogen bonds between unlike species, so NH3 and H2O are hindered too much. In 5678 of our rev-vdW-DF2 calculations of a fragment or a saddle in a layer of another, made after this rule was chosen, the mean rise was 0.52 eV, and 0.80 eV by this rule, whose mean error was 0.50 eV (77% of the rises' mean size). 40% of those layers were of O, CO, Cl or F, and 75% on pure metals. A full layer can jam, since a step's products need their whole size in it, which can give a false lack of growth. Growth can be very sensitive to those sizes: making one residue 7% smaller cut one cycle's a hundredfold, and giving fragments that differ only in H their own sizes, in place of one, moved some onsets by over 200 K, in several functionals alike. The model also assumes that H crowds only H, that bare metal atoms crowd only each other, that a co-reactant's own O, N, halogen, Si, B, Al or Zn species crowd only each other (but for O beside a halide or oxide precursor), and that all the rest crowd each other. In DFT's layers those groups do crowd each other. The assumption stands in for a real layer's defects and for reactions on top of it, so the groups' amounts can add up to more than a real face holds. One further run has a single group. Where a layer was calculated in two cells, and its lone fragment binds more strongly in the wider one than in the narrower, that gain is left out, as is any smaller repulsion."}, "checks_against_measurements": ["This model missed our pass mark against published processes (70% of each outcome right, and temperatures within 50 K, better than guessing their median and 75% in order). So did an earlier version, whose cases guided its changes. It ran at its own doses, on flat faces, and is fitted to no case, but wasn't built blind to any. Growth counted, self-limited or not, at any temperature that the paper tried, unless one foreign solid stayed favoured. The figures are rev-vdW-DF2's. Its new cases are too few for a pass. Of 6 processes that grew the metal, it grew it in 3, but all of those are just old cases with one more dose. In 6 that grew an oxide or a nitride, it grew no metal, but nothing else either. For 7 precursors, its temperatures of decomposition were a mean 219 K from the published ones (42% of the absolute temperature; +162 K with its sign), or 120 K (23%; +40 K) if their carbon can become graphite, against 85 K for guessing their median. Many of the published ones are only upper bounds, and one is disputed. On the old cases, which are no test of the changes, it grew the metal in 19 of the 24 that did (RPBE in 4, and rev-vdW-DF2 in 2 if every adsorbate crowds every other), and wrongly in 3 of the 11 that didn't. It was off by 78 K (16%; +58 K) in 18 lowest reported temperatures of growth, against 47 K for guessing, and by 267 K (50%; +255 K) in 8 of decomposition, or 126 K (24%; +37 K) with graphite, against 86 K. Temperatures outside 50 to 650 °C count as those ends, and without graphite 9 of the 15 precursors didn't decompose below 650 °C. Most of the processes that grew the metal burn the ligands of Ru, Rh or Ir, and none confirms the model's growth from a chloride, or of a silicide or an aluminide.", "The model also missed our pass mark on published processes for Co, Cu, Ni, Pt, W and four nitrides, with no silicide or aluminide among them. They were listed beforehand, but the model was then changed after runs on closely related cycles, and a few weren't calculated. In rev-vdW-DF2 it grew the metal in 13 of 15 that did (7 if every adsorbate crowds every other, and 4 in RPBE), though two of those were only a Cu precursor's own decomposition. The count stayed at 13 until more of nitrogen's steps were added, which made it 14, but that came after these results had been seen, so the gain is no test. It grew the metal in just 2 of 12 more that had been set aside as poorer tests. It grew a conducting nitride in 2 of 10 that did, and only from 450 °C. Of 28 that gave an oxide, another nitride or nothing, it wrongly grew the conductor in 11 (4 with that crowding), and nothing in 14. With O₂ or O₃ as the only co-reactant, all 12 processes of Co, Cu, Ni and W really gave oxides, but it gave the metal in 7. It was off by a mean 122 K (23% of the absolute temperature; +89 K with its sign) in 11 lowest reported temperatures of growth, most of all on the nitrides, against 79 K for guessing their median. In 11 temperatures of decomposition, many only bounds and none on Cu or Ni, it was off by 264 K (51%; +264 K), or 135 K (26%; +84 K) with graphite, against 66 K. Those figures count as 650 °C the 2 that didn't grow below that, and the 7 that didn't decompose (1 with graphite).", "Against the tabulated enthalpies of 26 whole reactions of 12 precursors (halides, carbonyls and RuO₄), for each molecule of precursor, the mean absolute error was 1.57 eV (47% of the mean size) in rev-vdW-DF2, 1.59 (47%) in r²SCAN+rVV10, 1.94 (57%) in optB88-vdW and 1.76 (52%) in RPBE. Every one was too far uphill in every method, so the methods' spread doesn't show this error. VASP repeated three of them in all but RPBE, and was a further 0.05 to 0.36 eV uphill (2% to 13% of the error). In rev-vdW-DF2, 93 differences between them of over 0.3 eV (5.1 on average) were 15% off, and 95% had the right sign. So rev-vdW-DF2 missed our pass mark (0.5 eV and 15%). For 3 that burn two precursors' ligands, the mean absolute error was 5.53 eV (8.9% of the mean size) in rev-vdW-DF2, 4.46 (7.1%) in r²SCAN+rVV10, 5.67 (9.1%) in optB88-vdW and 4.88 (7.8%) in RPBE. So rev-vdW-DF2 missed our pass mark (the same).", "Against 15 barriers of small molecules on Ru, Rh, Ir and NiAl, derived from measurements (three are those of functionals that match molecular beams, one of them RPBE), the mean absolute error was 0.41 eV (46% of the mean size) in rev-vdW-DF2, 0.50 (55%) in r²SCAN+rVV10, 0.35 (39%) in optB88-vdW and 0.16 (18%) in RPBE. On average rev-vdW-DF2 put the 7 from the gas 0.56 eV (77%) too low, the 5 splittings on the surface 0.29 eV (31%) too low and the 3 recombinations 0.28 eV (22%) too high. In rev-vdW-DF2, 29 differences between them of over 0.2 eV (0.87 on average) were 58% off, and 86% had the right sign. So rev-vdW-DF2 missed our pass mark (0.2 eV and 25%, with differences under 50% off and 85% right in sign). RPBE met it. Trends between faces are barely tested. No measured case had a halogen, a precursor or a large ligand, or was on Mo or a silicide.", "Against 9 binding energies of H, O and small molecules on Ru, Rh and Ir, derived from measurements, the mean absolute error was 0.33 eV (29% of the mean size) in rev-vdW-DF2, 0.49 (43%) in r²SCAN+rVV10, 0.33 (29%) in optB88-vdW and 0.29 (25%) in RPBE. In rev-vdW-DF2, all of them were too strong. RPBE's error is mostly that of NH₃ and two alkanes, which it binds too weakly or not at all. In rev-vdW-DF2, 7 differences between them of over 0.2 eV (0.61 on average) were 25% off, and 100% had the right sign. So rev-vdW-DF2 missed our pass mark (0.2 eV and 25%, with differences under 50% off and 85% right in sign). Trends between faces are barely tested. No measured case had a halogen, a precursor or a large ligand, or was on Mo or a compound."], "this_network": {"fragments": 54, "steps": {"with a saddle": 81, "with no saddle on their lowest proposed path": 1}, "layers": 11}, "how_steps_are_given": "Each functional's list is the reaction energy and the barrier (electronic, in eV), and log10 of the rate constant per second at 200, 300 and 400 °C. All are for the bare face, and count from reactants that lie apart, so crowding changes them. A rate is the constant times each reactant's coverage, and a landing's is for one site at its dose's pressure. The bonds and the prefactor are rev-vdW-DF2's, and the prefactor goes with the electronic barrier at 300 °C. The lists of fastest steps rank only scissions, chosen transfers and desorption, and not additions or most other reverse steps, which may be faster.", "cycle": {"simulation": "rev-vdW-DF2's at 400 °C", "outcome": "no growth of Rh, with solid C favoured", "route": "A closed route for one unit of film, which doesn't run at any useful rate. It's pieced together from the commonest steps in any of that simulation's cycles, with a preference for taking up a co-reactant and for ordinary by-products.", "net": {"reaction": "Rh(acac)(CO)2(g) + 1/2 CH3OH(g) → Rh(s) + Hacac(g) + 1/2 HCHO(g) + 2 CO(g)", "electronic energy, and free energy at 200, 300 and 400 °C with each gas at 1 bar, in eV": {"rev-vdW-DF2": [1.65, 0.08, -0.21, -0.49], "r²SCAN+rVV10": [1.85, 0.28, -0.01, -0.29], "optB88-vdW": [1.69, 0.12, -0.17, -0.45], "RPBE": [1.69, 0.12, -0.17, -0.45]}, "agreement": "The functionals agree on the sign at 300 °C, where they differ by up to 0.20 eV, or 143% of its mean size.", "by_other_methods": {"about": "Enthalpy at 298 K, partly from measurement. The gases and the solid's free atoms are in each method, in Gaussians, with rev-vdW-DF2's vibrations. The atoms condense by their elements' measured enthalpies of sublimation (CRC Handbook, 2000), and a compound forms from its elements in rev-vdW-DF2. It has no spin–orbit coupling, whose lowering of a heavy atom would put deposition further downhill. No rate or simulation uses it. Against the tabulated enthalpies of 12 reductions of gaseous halides and oxides by H₂, the mean absolute error was 0.46 eV (20% of the mean size) in ωB97M-V, 0.55 (23%) in ωB97M(2) and 0.35 (15%) in CCSD(T). So ωB97M-V missed our pass mark (0.5 eV and 15%). On the 26 reactions by which the slabs' methods were checked, the mean absolute error was 0.72 eV (21% of the mean size) in ωB97M-V, 0.85 (25%) in ωB97M(2) and 0.32 (9.4%) in CCSD(T). On the 3 that burn ligands, the mean absolute error was 1.68 eV (2.7% of the mean size) in ωB97M-V, 1.68 (2.7%) in ωB97M(2) and 0.32 (2.1%) in CCSD(T) (on the 1 that gave a value). No scored case had Rh or Ir.", "enthalpy_at_25_°C_eV": {"CCSD(T)": 0.89, "ωB97M-V": 0.47, "ωB97M(2)": 1.08}}}, "doses": [{"dose": "Rh(acac)(CO)2", "sum": "Rh(acac)(CO)2(g) + CHC* → Rh(s) + Hacac(g) + 2 CO(g) + 2 C*", "steps": [{"step": "Rh(acac)(CO)2(g) → Rh(acac)(CO)2*", "rev-vdW-DF2": [-4.09, 0.0, 3.7, 3.7, 3.6], "r²SCAN+rVV10": [-4.88, 0.0, 3.7, 3.7, 3.6], "optB88-vdW": [-4.0, 0.0, 3.7, 3.7, 3.6], "RPBE": [-1.32, 0.0, 3.7, 3.7, 3.6]}, {"step": "Rh(acac)(CO)2* → Rh(acac)(CO)* + CO*", "rev-vdW-DF2": [-0.08, 0.23, 10.5, 10.9, 11.2], "r²SCAN+rVV10": [-0.06, 0.2, 10.8, 11.1, 11.4], "optB88-vdW": [-0.08, 0.22, 10.6, 11.0, 11.3], "RPBE": [-0.21, 0.2, 10.8, 11.2, 11.4], "bonds_at_the_saddle": "Rh–C 2.75 Å", "log10_prefactor": 12.9}, {"step": "Rh(acac)(CO)* → Rh(acac)* + CO*", "rev-vdW-DF2": [0.16, 0.48, 7.9, 8.8, 9.4], "r²SCAN+rVV10": [0.16, 0.44, 8.2, 9.1, 9.7], "optB88-vdW": [0.17, 0.47, 8.0, 8.8, 9.5], "RPBE": [0.18, 0.48, 7.8, 8.7, 9.4], "bonds_at_the_saddle": "Rh–C 2.83 Å", "log10_prefactor": 13.0}, {"step": "CHC* → C2* + H*", "rev-vdW-DF2": [0.84, 1.5, -1.5, 1.1, 2.9], "r²SCAN+rVV10": [0.73, 1.49, -1.4, 1.2, 3.0], "optB88-vdW": [0.82, 1.49, -1.4, 1.1, 3.0], "RPBE": [0.9, 1.55, -2.1, 0.6, 2.5], "bonds_at_the_saddle": "C–H 1.63 Å", "log10_prefactor": 14.3}, {"step": "Rh(acac)* + H* → Rh* + Hacac*", "rev-vdW-DF2": [0.06, 1.16, 1.0, 3.2, 4.7], "r²SCAN+rVV10": [0.17, 1.32, -0.6, 1.8, 3.5], "optB88-vdW": [0.05, 1.13, 1.4, 3.5, 4.9], "RPBE": [-0.04, 1.1, 1.6, 3.7, 5.1], "bonds_at_the_saddle": "Rh–O 2.61 Å, O–H 1.39 Å", "log10_prefactor": 13.4}, {"step": "Hacac* → Hacac(g)", "rev-vdW-DF2": [2.13, 2.13, -3.0, 1.0, 3.7], "r²SCAN+rVV10": [2.62, 2.62, -8.2, -3.4, 0.0], "optB88-vdW": [2.11, 2.11, -2.8, 1.1, 3.8], "RPBE": [0.25, 0.25, 13.0, 13.1, 13.1], "log10_prefactor": 19.7}, {"step": "C2* → 2 C*", "rev-vdW-DF2": [-1.88, 0.79, 4.3, 5.7, 6.7], "r²SCAN+rVV10": [-2.01, 0.79, 4.3, 5.7, 6.7], "optB88-vdW": [-1.68, 0.91, 3.0, 4.6, 5.8], "RPBE": [-1.75, 0.85, 3.7, 5.2, 6.3], "bonds_at_the_saddle": "C–C 1.80 Å", "log10_prefactor": 12.7}, {"step": "CO* → CO(g)", "times": "2", "rev-vdW-DF2": [2.12, 2.12, -6.1, -2.3, 0.3], "r²SCAN+rVV10": [2.33, 2.33, -8.4, -4.2, -1.3], "optB88-vdW": [2.06, 2.06, -5.5, -1.8, 0.7], "RPBE": [1.66, 1.66, -1.3, 1.7, 3.7], "log10_prefactor": 16.3}, {"step": "Rh* → Rh(s)", "reaction_energy_eV": {"rev-vdW-DF2": -0.83, "r²SCAN+rVV10": -0.84, "optB88-vdW": -0.76, "RPBE": -0.67}}]}, {"dose": "CH3OH", "sum": "1/2 CH3OH(g) + 2 C* → 1/2 HCHO(g) + CHC*", "steps": [{"step": "CH3OH(g) → CH3OH*", "times": "1/2", "rev-vdW-DF2": [-0.67, 0.0, 5.2, 5.1, 5.1], "r²SCAN+rVV10": [-0.83, 0.0, 5.2, 5.1, 5.1], "optB88-vdW": [-0.71, 0.0, 5.2, 5.1, 5.1], "RPBE": [-0.08, 0.0, 2.6, 2.7, 2.8]}, {"step": "CH3OH* → CH3O* + H*", "times": "1/2", "rev-vdW-DF2": [-0.36, 0.46, 9.4, 9.9, 10.3], "r²SCAN+rVV10": [-0.49, 0.46, 9.4, 9.9, 10.3], "optB88-vdW": [-0.35, 0.52, 8.9, 9.5, 9.9], "RPBE": [-0.13, 0.68, 7.1, 8.0, 8.6], "bonds_at_the_saddle": "O–H 1.33 Å", "log10_prefactor": 14.0}, {"step": "CH3O* → HCHO* + H*", "times": "1/2", "rev-vdW-DF2": [-0.36, 0.51, 8.5, 9.2, 9.7], "r²SCAN+rVV10": [-0.49, 0.47, 8.9, 9.5, 10.0], "optB88-vdW": [-0.22, 0.6, 7.6, 8.4, 9.1], "RPBE": [-0.09, 0.67, 6.8, 7.8, 8.5], "bonds_at_the_saddle": "C–H 1.60 Å", "log10_prefactor": 13.7}, {"step": "HCHO* → HCHO(g)", "times": "1/2", "rev-vdW-DF2": [1.52, 1.52, 1.5, 4.2, 6.1], "r²SCAN+rVV10": [1.85, 1.85, -2.1, 1.3, 3.6], "optB88-vdW": [1.44, 1.44, 2.3, 4.9, 6.7], "RPBE": [0.63, 0.63, 10.9, 12.0, 12.7], "log10_prefactor": 17.6}, {"step": "2 C* → C2*", "rev-vdW-DF2": [1.88, 2.67, -15.5, -10.6, -7.1], "r²SCAN+rVV10": [2.01, 2.8, -16.9, -11.7, -8.0], "optB88-vdW": [1.68, 2.59, -14.7, -9.9, -6.5], "RPBE": [1.75, 2.6, -14.7, -9.9, -6.5], "bonds_at_the_saddle": "C–C 1.80 Å", "log10_prefactor": 12.9}, {"step": "C2* + H* → CHC*", "rev-vdW-DF2": [-0.84, 0.66, 5.7, 6.9, 7.8], "r²SCAN+rVV10": [-0.73, 0.76, 4.6, 6.1, 7.1], "optB88-vdW": [-0.82, 0.67, 5.6, 6.8, 7.7], "RPBE": [-0.9, 0.65, 5.8, 7.0, 7.8], "bonds_at_the_saddle": "C–H 1.63 Å", "log10_prefactor": 12.7}]}]}, "competing_reactions": {"fastest_steps_of_each_reactant_and_ligand": {"Rh(acac)(CO)2*": [{"step": "Rh(acac)(CO)2* → Rh(acac)(CO)* + CO*", "values": "as above"}, {"step": "Rh(acac)(CO)2* → Rh(CH3C(O)CHC(CH2)O)(CO)2* + H*", "rev-vdW-DF2": [-0.14, 0.5, 9.2, 9.9, 10.5], "r²SCAN+rVV10": [-0.26, 0.51, 9.1, 9.9, 10.4], "optB88-vdW": [-0.08, 0.53, 8.9, 9.7, 10.3], "RPBE": [0.04, 0.44, 9.8, 10.5, 10.9], "bonds_at_the_saddle": "C–H 1.44 Å", "log10_prefactor": 14.3}, {"step": "Rh(acac)(CO)2* → Rh(CO)2* + acac*", "rev-vdW-DF2": [0.15, 1.06, 2.7, 4.7, 6.0], "r²SCAN+rVV10": [0.22, 1.09, 2.3, 4.4, 5.8], "optB88-vdW": [0.14, 0.96, 3.7, 5.5, 6.8], "RPBE": [-0.12, 0.77, 5.7, 7.2, 8.2], "bonds_at_the_saddle": "Rh–O 2.65 Å", "log10_prefactor": 14.0}, {"step": "Rh(acac)(CO)2* → Rh(acac)(CO)2(g)", "rev-vdW-DF2": [4.09, 4.09, -23.7, -16.1, -10.8], "r²SCAN+rVV10": [4.88, 4.88, -32.2, -23.1, -16.7], "optB88-vdW": [4.0, 4.0, -22.8, -15.3, -10.1], "RPBE": [1.32, 1.32, 5.7, 8.2, 9.9], "log10_prefactor": 19.8}], "CH3OH*": [{"step": "acac* + CH3OH* → Hacac* + CH3O*", "rev-vdW-DF2": [-0.39, 0.04, 11.7, 11.6, 11.4], "r²SCAN+rVV10": [-0.46, 0.01, 12.0, 11.8, 11.6], "optB88-vdW": [-0.37, 0.06, 11.5, 11.4, 11.3], "RPBE": [-0.12, 0.51, 6.7, 7.4, 7.9], "bonds_at_the_saddle": "O–H 1.26 Å, O–H 1.19 Å", "log10_prefactor": 11.9}, {"step": "CH3OH* → CH3OH(g)", "rev-vdW-DF2": [0.67, 0.67, 9.3, 10.3, 11.1], "r²SCAN+rVV10": [0.83, 0.83, 7.6, 9.0, 9.9], "optB88-vdW": [0.71, 0.71, 8.9, 10.0, 10.7], "RPBE": [0.08, 0.08, 13.0, 13.1, 13.1], "log10_prefactor": 16.2}, {"step": "CH3OH* → CH3O* + H*", "values": "as above"}], "acac*": [{"step": "acac* + CH3OH* → Hacac* + CH3O*", "values": "as above"}, {"step": "acac* → CH3C(O)CHC(CH2)O* + H*", "rev-vdW-DF2": [-0.43, 0.29, 10.1, 10.4, 10.6], "r²SCAN+rVV10": [-0.61, 0.18, 11.2, 11.3, 11.4], "optB88-vdW": [-0.36, 0.39, 9.0, 9.5, 9.8], "RPBE": [-0.03, 0.65, 6.2, 7.2, 7.9], "bonds_at_the_saddle": "C–H 1.43 Å", "log10_prefactor": 12.9}], "CO*": [{"step": "CO* → CO(g)", "values": "as above"}, {"step": "CO* → C* + O*", "rev-vdW-DF2": [0.24, 2.0, -8.6, -5.0, -2.5], "r²SCAN+rVV10": [0.05, 2.01, -8.7, -5.1, -2.5], "optB88-vdW": [0.37, 2.13, -10.0, -6.1, -3.4], "RPBE": [0.64, 2.31, -11.9, -7.7, -4.8], "bonds_at_the_saddle": "C–O 1.87 Å", "log10_prefactor": 12.6}]}, "the_precursor_alone": {"about": "One dose and purge of the precursor on the clean face at 400 °C, in rev-vdW-DF2's simulation.", "gases_given_off_less_taken_up_per_nm2": {"CO(g)": 16, "H2(g)": 14, "Rh(acac)(CO)2(g)": -3.9}, "left_on_each_nm2": {"C*": 12}, "one_of_its_routes": "Rh(acac)(CO)2(g) → Rh(s) + 4 CO(g) + 7/2 H2(g) + 3 C*", "steps": [{"step": "Rh(acac)(CO)2(g) → Rh(acac)(CO)2*", "values": "as above"}, {"step": "Rh(acac)(CO)2* → Rh(CH3C(O)CHC(CH2)O)(CO)2* + H*", "values": "as above"}, {"step": "Rh(CH3C(O)CHC(CH2)O)(CO)2* → Rh(CO)2* + CH3C(O)CHC(CH2)O*", "rev-vdW-DF2": [-0.14, 0.44, 8.7, 9.5, 10.0], "r²SCAN+rVV10": [-0.13, 0.46, 8.5, 9.3, 9.9], "optB88-vdW": [-0.14, 0.41, 8.9, 9.7, 10.2], "RPBE": [-0.19, 0.38, 9.3, 10.0, 10.5], "bonds_at_the_saddle": "Rh–O 2.69 Å", "log10_prefactor": 13.3}, {"step": "CH3C(O)CHC(CH2)O* → CH2C(O)CHC(CH2)O* + H*", "rev-vdW-DF2": [-0.44, 0.26, 11.3, 11.6, 11.8], "r²SCAN+rVV10": [-0.57, 0.2, 12.0, 12.2, 12.3], "optB88-vdW": [-0.39, 0.34, 10.5, 10.9, 11.2], "RPBE": [-0.29, 0.38, 10.1, 10.6, 10.9], "bonds_at_the_saddle": "C–H 1.41 Å", "log10_prefactor": 13.9}, {"step": "CH2C(O)CHC(CH2)O* → CH2C(O)CHC(CH)O* + H*", "rev-vdW-DF2": [0.24, 0.77, 6.3, 7.6, 8.4], "r²SCAN+rVV10": [0.24, 0.81, 6.0, 7.2, 8.1], "optB88-vdW": [0.32, 0.86, 5.4, 6.8, 7.8], "RPBE": [0.25, 0.78, 6.3, 7.5, 8.4], "bonds_at_the_saddle": "C–H 1.61 Å", "log10_prefactor": 14.3}, {"step": "CH2C(O)CHC(CH)O* → CH2C(O)CHC(C)O* + H*", "rev-vdW-DF2": [-0.04, 0.64, 8.2, 9.2, 9.9], "r²SCAN+rVV10": [-0.04, 0.69, 7.6, 8.7, 9.5], "optB88-vdW": [0.03, 0.71, 7.4, 8.6, 9.4], "RPBE": [-0.2, 0.48, 9.8, 10.6, 11.1], "bonds_at_the_saddle": "C–H 1.42 Å", "log10_prefactor": 14.8}, {"step": "CH2C(O)CHC(C)O* → CH2C(O)CHCO* + C*", "rev-vdW-DF2": [-1.03, 0.89, 4.2, 5.8, 6.9], "r²SCAN+rVV10": [-1.3, 0.89, 4.2, 5.8, 6.9], "optB88-vdW": [-0.93, 0.95, 3.6, 5.3, 6.5], "RPBE": [-0.67, 1.0, 3.0, 4.8, 6.1], "bonds_at_the_saddle": "C–C 1.82 Å", "log10_prefactor": 13.6}, {"step": "CH2C(O)CHCO* → CHC(O)CHCO* + H*", "rev-vdW-DF2": [0.38, 0.96, 4.5, 6.1, 7.2], "r²SCAN+rVV10": [0.39, 1.02, 3.9, 5.6, 6.7], "optB88-vdW": [0.45, 1.05, 3.6, 5.3, 6.5], "RPBE": [0.35, 0.94, 4.8, 6.3, 7.3], "bonds_at_the_saddle": "C–H 1.59 Å", "log10_prefactor": 14.5}, {"step": "CHC(O)CHCO* → CC(O)CHCO* + H*", "rev-vdW-DF2": [0.04, 0.68, 7.7, 8.8, 9.6], "r²SCAN+rVV10": [0.02, 0.72, 7.3, 8.5, 9.3], "optB88-vdW": [0.1, 0.74, 7.0, 8.3, 9.1], "RPBE": [-0.12, 0.53, 9.3, 10.1, 10.7], "bonds_at_the_saddle": "C–H 1.46 Å", "log10_prefactor": 14.8}, {"step": "CC(O)CHCO* → OCCHCO* + C*", "rev-vdW-DF2": [-0.56, 0.8, 5.5, 7.0, 8.0], "r²SCAN+rVV10": [-0.67, 0.82, 5.3, 6.8, 7.9], "optB88-vdW": [-0.52, 0.84, 5.2, 6.7, 7.8], "RPBE": [-0.46, 0.9, 4.5, 6.1, 7.3], "bonds_at_the_saddle": "C–C 2.14 Å", "log10_prefactor": 14.0}, {"step": "Rh(CO)2* → Rh(CO)* + CO*", "rev-vdW-DF2": [0.14, 0.18, 10.3, 10.6, 10.8], "r²SCAN+rVV10": [0.11, 0.11, 11.1, 11.3, 11.4], "optB88-vdW": [0.18, 0.22, 9.9, 10.2, 10.5], "RPBE": [0.23, 0.35, 8.6, 9.2, 9.6], "bonds_at_the_saddle": "Rh–O 3.03 Å", "log10_prefactor": 12.2}, {"step": "OCCHCO* → CHCO* + CO*", "rev-vdW-DF2": [-0.97, 0.23, 11.4, 11.8, 12.1], "r²SCAN+rVV10": [-0.96, 0.31, 10.6, 11.2, 11.5], "optB88-vdW": [-0.96, 0.26, 11.1, 11.6, 11.9], "RPBE": [-1.18, 0.07, 13.0, 13.1, 13.1], "bonds_at_the_saddle": "C–C 1.78 Å", "log10_prefactor": 13.9}, {"step": "CHCO* → CO* + CH*", "rev-vdW-DF2": [-1.21, 0.3, 10.0, 10.5, 10.9], "r²SCAN+rVV10": [-1.34, 0.27, 10.3, 10.7, 11.1], "optB88-vdW": [-1.17, 0.36, 9.4, 10.0, 10.4], "RPBE": [-1.23, 0.3, 10.0, 10.5, 10.8], "bonds_at_the_saddle": "C–C 1.59 Å", "log10_prefactor": 13.1}, {"step": "Rh(CO)* → Rh* + CO*", "rev-vdW-DF2": [-0.11, 0.23, 10.5, 11.0, 11.3], "r²SCAN+rVV10": [-0.09, 0.24, 10.4, 10.9, 11.2], "optB88-vdW": [-0.16, 0.17, 11.1, 11.5, 11.7], "RPBE": [-0.18, 0.12, 11.7, 11.9, 12.1], "bonds_at_the_saddle": "Rh–C 2.56 Å", "log10_prefactor": 13.0}, {"step": "CO* → CO(g)", "times": "4", "values": "as above"}, {"step": "CH* → C* + H*", "rev-vdW-DF2": [-0.2, 0.64, 7.6, 8.6, 9.3], "r²SCAN+rVV10": [-0.31, 0.61, 8.0, 9.0, 9.6], "optB88-vdW": [-0.14, 0.74, 6.7, 7.8, 8.7], "RPBE": [-0.11, 0.73, 6.7, 7.9, 8.7], "bonds_at_the_saddle": "C–H 1.39 Å", "log10_prefactor": 14.3}, {"step": "2 H* → H2*, with no saddle by assumption", "times": "7/2", "note": "Many starts of H2* fell apart as they relaxed on the learned potential PET-MAD, so the simulation lets it split and rejoin with no saddle, beside any path that has one. DFT didn't test that.", "reaction_energy_eV": {"rev-vdW-DF2": 0.99, "r²SCAN+rVV10": 1.2, "optB88-vdW": 0.89, "RPBE": 0.8}}, {"step": "H2* → H2(g)", "times": "7/2", "rev-vdW-DF2": [0.05, 0.05, 11.3, 11.2, 11.2], "r²SCAN+rVV10": [0.08, 0.08, 11.0, 11.0, 11.0], "optB88-vdW": [0.07, 0.07, 11.1, 11.1, 11.1], "RPBE": [-0.05, 0.0, 12.4, 12.1, 11.9], "log10_prefactor": 11.7}, {"step": "Rh* → Rh(s)", "values": "as above"}]}, "by_thermodynamics": {"about": "Each reactant's most favourable overall reaction by itself or with the film, whatever its rate, among the calculated solids and this network's gases, by rev-vdW-DF2's free energy at 300 °C.", "Rh(acac)(CO)2": {"reaction": "Rh(acac)(CO)2(g) → Rh(s) + 13/4 C(s) + 2 CO2(g) + 7/4 CH4(g)", "electronic energy, and free energy at 200, 300 and 400 °C with each gas at 1 bar, in eV": {"rev-vdW-DF2": [-2.56, -4.16, -4.47, -4.76], "r²SCAN+rVV10": [-2.56, -4.16, -4.46, -4.75], "optB88-vdW": [-2.48, -4.07, -4.38, -4.67], "RPBE": [-2.2, -3.8, -4.1, -4.4]}, "agreement": "The functionals agree on the sign at 300 °C, where they differ by up to 0.37 eV, or 9% of its mean size."}, "CH3OH": {"reaction": "CH3OH(g) → 1/4 CO2(g) + 3/4 CH4(g) + 1/2 H2O(g)", "electronic energy, and free energy at 200, 300 and 400 °C with each gas at 1 bar, in eV": {"rev-vdW-DF2": [-0.68, -0.99, -1.04, -1.09], "r²SCAN+rVV10": [-0.7, -1.01, -1.06, -1.11], "optB88-vdW": [-0.68, -0.99, -1.04, -1.1], "RPBE": [-0.78, -1.09, -1.15, -1.2]}, "agreement": "The functionals agree on the sign at 300 °C, where they differ by up to 0.11 eV, or 10% of its mean size."}}, "decomposition_in_the_gas": {"method": "Single points in Gaussian bases in our DFT code, on PBE0-D3(BJ) structures, for the single steps that a search with the learned potential OrbMol-v2 found likeliest. Saddles have transition-state theory's rates, and bonds that break without one a ceiling, from rejoining at every collision. The rates are for 10 Pa of the vapour in 100 Pa of N2, and are forward ones alone, so less is lost where the products rejoin. Surfaces, chains and routes of several steps aren't counted, and can be far faster. Against 5 measured rates of silanes' and aluminium alkyls' eliminations at high pressure, the rates were off by a mean factor of 18.1 in ωB97M-V, 19.8 in PBE0-D3(BJ) and 86.0 in r²SCAN-D4. As free-energy barriers, in ωB97M-V, 8 differences between them of over 0.2 eV (0.68 on average) were 29% off, and 100% had the right sign. So ωB97M-V missed our pass mark (tenfold, with differences under 50% off and 85% right in sign). No transition metal's rate was checked, nor the slowing at low pressure. These rates aren't in the simulation.", "Rh(acac)(CO)2": {"no_result": "It isn't given here."}, "CH3OH": {"fastest_at_400_°C": "CH3OH → CH3 + OH", "log10 of a ceiling on the calculated channels' forward rate per second at 200, 300 and 400 °C": {"ωB97M-V": [-27.2, -20.1, -15.0], "PBE0-D3(BJ)": [-26.3, -19.3, -14.4], "r²SCAN-D4": [-24.5, -17.9, -13.2], "ωB97M(2)": [-27.5, -20.3, -15.2], "CCSD(T)": [-26.8, -19.7, -14.8]}}}}, "simulated_growth": {"about": "Simulated every 25 °C. Growth is the metal's atoms a nm² in the last cycle, and counts from 0.15. It's unlimited, as in chemical vapour deposition, if it's over 30 or if a dose of the precursor by itself still deposits over a quarter as much after 200 to 1,900 s of it, on the shared steps, which lack any traps or routes that this cycle's add. That deposit may then still be changing, by tenfold or more. What one reactant deposits otherwise is named at about that share, and etching is a net loss of the metal. Such rates assume an endless supply of gas. Self-limited growth needn't be saturated, since the cycle may clear the residues that stop a reactant by itself. A window is where growth is self-limited, the metal's share of the deposit is within 9 at.% of the film's, the precursor doesn't go on depositing with its residues, and no foreign solid is named. One is named only if it's favoured at the end of every dose (in unlimited growth, of the precursor's), among the elements and the incomplete set of compounds, nearly all binary, that were calculated. The face also has to hold over one atom a nm² of each of its foreign elements, even if only in whole ligands, so a solid may be favoured within a window too. Of several, the one that gains most for each of its atoms is named, though another may be more stable. All four functionals put every checked deposition from a halide, a carbonyl or RuO4 too far uphill, by about half of its enthalpy's mean size, so a lack of growth, or etching, may be false even where they agree.", "doubt": "The precursor's carbon has no sink in the model's main runs, so any that stays shuts the face, and limits the growth by assumption. A lack of deposition by the precursor alone, or a window's upper end, is therefore no sign that it's stable. In the other limit, if its carbon can also become graphite with no barrier, which may be too easy, the precursor alone first goes on depositing at 125 °C in rev-vdW-DF2. Only bare C atoms and chains become graphite, so any other fragments can jam the face, and delay that by over 100 K. Near or below the simulated amounts of C*, DFT's layers rebuild the face or react, so their saturation is unsure, and a real face may go on reacting.", "rev-vdW-DF2": {"outcomes": {"50 to 650 °C": "no growth of Rh, with solid C favoured"}, "°C": [100, 150, 200, 250, 300, 350, 400], "Rh in a cycle": [0, 0, 0, 0, 0, 0, 0], "Rh from the precursor alone, with no sink for its carbon": [0.0092, 0.02, 0, 0, 0, 0, 0], "Rh from the precursor alone, if its residues can form solids, and its carbon graphite, with no barrier": [0.0055, 1.6, 5.9, 91, 1600, 15000, 83000], "C left in broken ligands by its first dose": [10, 13, 11, 12, 12, 12, 12], "at_400_°C_where_the_cycles_give_no_growth": {"left_on_each_nm2": {"C*": 12}, "most_limiting_step": "None was found within a few cycles, but making C2H2* → C2H2(g) ten times faster both ways helps later. Over the last 20 of 200 more cycles the mean growth is 3.9e-05 with that haste, and 5.8e-06 without. No other step was followed so long."}}, "r²SCAN+rVV10": {"outcomes": {"50 to 650 °C": "no growth of Rh, with solid C favoured"}, "°C": [100, 150, 200, 250, 300, 350, 400], "Rh in a cycle": [0.0055, 0, 0, 0, 0, 0, 0], "Rh from the precursor alone, with no sink for its carbon": [0, 0, 0, 0, 0, 0, 0], "Rh from the precursor alone, if its residues can form solids, and its carbon graphite, with no barrier": [0, 0.013, 3.5, 12, 160, 1700, 15000], "C left in broken ligands by its first dose": [10, 11, 16, 11, 12, 12, 12], "at_400_°C_where_the_cycles_give_no_growth": {"left_on_each_nm2": {"C*": 12}, "most_limiting_step": "None was found within a few cycles, but making C2H2* → C2H2(g) ten times faster both ways helps later. Over the last 20 of 200 more cycles the mean growth is 2.1e-05 with that haste, and 3e-06 without. No other step was followed so long."}}, "optB88-vdW": {"outcomes": {"50 to 650 °C": "no growth of Rh, with solid C favoured"}, "°C": [100, 150, 200, 250, 300, 350, 400], "Rh in a cycle": [0, 0, 0, 0, 0, 0, 0], "Rh from the precursor alone, with no sink for its carbon": [0.009, 0, 0, 0, 0, 0, 0], "Rh from the precursor alone, if its residues can form solids, and its carbon graphite, with no barrier": [0.0093, 0.096, 4.3, 40, 760, 10000, 82000], "C left in broken ligands by its first dose": [11, 16, 14, 12, 12, 12, 12], "at_400_°C_where_the_cycles_give_no_growth": {"left_on_each_nm2": {"C*": 12}, "most_limiting_step": "C2H2* → C2H2(g), in the dose and purge of CH3OH. Its barrier on the bare face is 3.20 eV. Made ten times faster both ways, it raises the growth a few cycles later from 9.8e-05 to 0.00033, the most of 30 tried that pile up no residue. Over the last 20 of 200 more cycles the mean growth is 0.00073 with that haste, and 9.8e-05 without."}}, "RPBE": {"outcomes": {"50 to 650 °C": "no growth of Rh, with solid C favoured"}, "°C": [100, 150, 200, 250, 300, 350, 400], "Rh in a cycle": [0, 0, 0, 0, 0, 0, 0], "Rh from the precursor alone, with no sink for its carbon": [0, 0, 0, 0, 0, 0, 0], "Rh from the precursor alone, if its residues can form solids, and its carbon graphite, with no barrier": [0.13, 1.7, 1.7, 2.6, 1.1, 0.52, 0.28], "C left in broken ligands by its first dose": [5.7, 4.3, 5.2, 5.8, 5.3, 4.8, 4.5], "at_400_°C_where_the_cycles_give_no_growth": {"left_on_each_nm2": {"C*": 6.9}, "most_limiting_step": "The face is still slowly filling with C, of which the doses remove less than they bring."}}, "rev-vdW-DF2, if every adsorbate crowds every other": {"50 to 650 °C": "no growth of Rh, with solid C favoured"}}, "one_simulated_cycle": {"about": "Cycle 100 of rev-vdW-DF2's simulation at 400 °C, on each nm². Only the largest amounts are given.", "doses": [{"dose": "Rh(acac)(CO)2", "gases_given_off_less_taken_up": {}, "left_after_its_purge": {"C*": 12}}, {"dose": "CH3OH", "gases_given_off_less_taken_up": {"H2(g)": 0.99, "CH3OH(g)": -0.79, "HCHO(g)": 0.58, "CO(g)": 0.2}, "left_after_its_purge": {"C*": 12}}]}, "simulated_window_up_to_400_°C": {"rev-vdW-DF2": "none", "r²SCAN+rVV10": "none", "optB88-vdW": "none", "RPBE": "none", "agreement": "No functional has one.", "rev-vdW-DF2, if every adsorbate crowds every other": "none"}}